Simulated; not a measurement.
{"property": "adsorption energy", "adsorbate": "SiMe3Cl", "adsorbate_name": "chlorotrimethylsilane", "adsorbate_formula": "C3H9ClSi", "surface": "bare monoclinic HfO₂(-111)", "series": ["Adsorption of trimethylsilyl compounds, Me3SiX, on bare monoclinic HfO₂(-111), changing the group X", "Adsorption of the methylchlorosilanes on bare monoclinic HfO₂(-111), changing the number of Cl", "Adsorption of SiMe3Cl on bare oxides, changing the oxide", "Adsorption of SiMe3Cl on bare HfO₂, changing its form and face", "Adsorption of SiMe3Cl on monoclinic HfO₂(-111), changing how the surface is ended"], "definition": "The energy of the slab with one adsorbate, less those of the relaxed clean slab and the free adsorbate, so that a negative one means binding. It has no zero-point, thermal or spin–orbit term.", "method": "Plane-wave PAW DFT, with a dipole correction and Gaussian smearing of 0.01 eV, extrapolated to none. r²SCAN+rVV10 relaxed the slabs at a cutoff of 570 eV with the Γ point. rev-vdW-DF2, RPBE-D3, HSE06-D3 and ωB97M-V are self-consistent single points on those structures, at 510 eV (570 for ωB97M-V). D3 is the dftd3 library's, with zero damping for RPBE and Becke–Johnson damping for HSE06. The free adsorbate is in a box, at Γ, relaxed from a conformer that the learned potential OrbMol chose. The DFT code's cutoffs are the middle of a smooth edge, and its single points have its search for lower electronic states. The slab's runs have no spin, and that with the adsorbate was tested for a magnetic state.", "slab": "The slab was cut from the bulk crystal, with 3 trilayers, of which the lowest is held. Its back is bare and relaxed. Its cell has 72 O and 36 Hf, and one adsorbate on one side, which is 0.76 per nm².", "search": "The learned potential PET-MAD with D3 and another learned potential proposed poses from 240 starts and 48 further moves. DFT took a few steps in 13 trials, and went on to relax 8. The search was for the whole molecule, and didn't look for its reactions, whose products may lie much lower. Starts were put in contact, so a barrier may lie between the gas and a structure here.", "known_errors": "Against 25 measured energies of small molecules on bare MgO, TiO₂ and ZnO, r²SCAN+rVV10 passed our check. It missed them by 0.12 eV on average (20% of their mean), always binding too strongly, and changes between like cases by 0.08 eV (23%). The other methods' errors in the energies were 9% in rev-vdW-DF2, 17% in RPBE-D3, 24% in HSE06-D3 and 19% in ωB97M-V. None of those adsorbates had Cl or Si, so this case counts as unchecked. In 76 adsorptions of molecules on silicon and, less often, its oxide and nitride, mostly weak ones, the mean differences from our values corrected to CCSD(T) were 8% (0.05 eV) for r²SCAN+rVV10, 10% for rev-vdW-DF2, 12% for ωB97M-V, 15% for RPBE-D3 and 17% for HSE06-D3. In 70 random cases, two searches that were at least as thorough as this one differed by over 0.05 eV in five (by up to 1.2 eV, or about 50%), and in a sixth only one of them found a minimum with the molecule whole. So a lower structure is missed in a few per cent or more. In 25 cases, 1.3 to 2 times the area moved the energy by 0.02 eV on average (1%), and 0.19 at most. In 27 cases on nine crystalline faces, a slab half as thick again moved it by 0.01 eV on average (1%) and 0.08 at most, but on rutile TiO₂(110) the thickness moved it by up to 0.3 eV (12%).", "adsorption_energy_eV": {"r²SCAN+rVV10": -0.87, "rev-vdW-DF2": -0.68, "RPBE-D3": -0.63, "HSE06-D3": -1.0, "ωB97M-V": -0.92}, "agreement": "The 5 functionals agree on the sign. They span 0.37 eV, or 43% of r²SCAN+rVV10's value.", "lower_product_from_another_start": {"about": "So in r²SCAN+rVV10 the whole adsorbate is at best metastable. The barrier to this wasn't calculated and may be high, and other products may lie lower.", "binding": "It is split into C3H9Si (bonded to the surface's O) and Cl (bonded to the surface's Hf). Within the adsorbate 1 Si–Cl bond opened.", "energy_from_the_same_zero_eV": {"r²SCAN+rVV10": -2.52, "rev-vdW-DF2": -2.14, "RPBE-D3": -1.99, "HSE06-D3": -2.7, "ωB97M-V": -2.69}}, "log10_of_the_desorption_rate_per_s": {"about": "Only an estimate, which takes the binding energy for the barrier. Its prefactor of 1e16 per second is assumed, and could be off by two or three powers of ten. Each 0.1 eV of error in the energy is about another, and r²SCAN+rVV10 mostly binds too strongly, so the true rate is probably higher, and may lie outside the range. A reaction may come first.", "150 °C": {"r²SCAN+rVV10": 6, "range_over_the_functionals": [4, 8]}, "300 °C": {"r²SCAN+rVV10": 8, "range_over_the_functionals": [7, 10]}}, "in_r²SCAN+rVV10": {"geometry": {"about": "A bond here is a distance within 0.4 Å of the sum of two covalent radii, or 0.3 Å with H.", "binding": "Its Cl is bonded to 1 Hf of the surface.", "bonds_to_the_surface": {"adsorbate Cl (which had bonds to 1 Si) to surface Hf (which had bonds to 6 O)": {"ang": [2.95], "bond_index_ICOBI": [0.21]}}, "height_of_its_lowest_Cl_over_the_outermost_O_ang": 1.45, "its_most_changed_bonds_free_and_adsorbed_ang": {"Si–Cl": [[2.081, 2.128]], "Si–C": [[1.859, 1.847], [1.859, 1.853], [1.859, 1.855]]}, "largest_move_in_the_slab_but_for_H_ang": {"O": 0.16}, "shortest_distance_to_its_periodic_images_ang": 7.95}, "parts_of_the_energy_eV": {"straining_the_slab": 0.15, "straining_the_adsorbate": 0.06, "joining_the_two_in_those_shapes": -1.08}, "rVV10's_term_within_the_whole_eV": -0.42, "bader_charges_e": {"net_on_the_adsorbate's_atoms": 0.02, "at_its_closest_bonds_before_and_after": {"adsorbate Cl (which had bonds to 1 Si)": [-0.81, -0.8], "surface Hf (which had bonds to 6 O)": [2.69, 2.7]}}, "dipole_of_the_free_adsorbate_debye": 2.26, "shift_of_the_vacuum_level_on_adsorption_eV": -0.86, "other_relaxed_structures": [{"binding": "Its H is near enough to the surface's Hf for a long or partial bond.", "closest_bonds": ["adsorbate H (which had bonds to 1 C) to surface Hf (which had bonds to 6 O), 2.61 Å"], "energy_from_the_same_zero_eV": -0.61}], "structure": {"about": "In Å, from the slab's nearest atom, with z along the outward normal.", "cell_ang": [[11.87, 0.0, 0.0], [-4.945, 11.033, 0.0], [0.0, 0.0, 30.0]], "adsorbate": ["Si 2.79 -1.76 3.34", "C 2.75 -2.88 4.82", "H 2.05 -2.49 5.56", "H 2.42 -3.88 4.53", "H 3.73 -2.96 5.28", "C 1.19 -1.72 2.41", "H 0.35 -1.43 3.04", "H 1.29 -0.96 1.63", "H 0.97 -2.71 2.00", "C 3.46 -0.07 3.70", "H 3.50 0.51 2.77", "H 2.80 0.45 4.40", "H 4.46 -0.12 4.14", "Cl 4.18 -2.68 2.02"], "nearest_atoms_of_the_slab": ["O 0.00 0.00 0.00", "O 2.71 0.92 0.57", "Hf 0.60 -2.09 -0.59", "O -0.60 -3.65 0.12", "O 2.59 -1.51 -0.69", "O 1.83 -3.83 -0.37", "O 5.72 -3.77 -0.10", "Hf 3.76 -3.31 -0.83", "Hf 1.22 1.85 -0.35", "O 5.67 0.06 0.12", "Hf 6.84 -1.84 -0.34", "Hf 0.56 -5.52 -0.34", "Hf 3.82 0.14 -0.88", "O 4.97 -1.74 -1.56"]}}, "orbital_levels_from_the_vacuum_eV": {"about": "A thin slab's edges differ from a thick crystal's, and may be those of either face. An empty level within 1.2 eV of the vacuum is left out.", "r²SCAN+rVV10": {"clean_slab_over_the_whole_zone": {"highest_filled": -6.84, "lowest_empty": -2.36}, "free_adsorbate": {"highest_filled": -7.3}, "clean_slab_on_the_mesh": {"highest_filled": -6.86, "lowest_empty": -2.3}, "with_the_adsorbate_on_the_mesh": {"highest_filled": -6.01, "lowest_empty": -1.46, "shares_of_those_on_the_adsorbate": [0.0, 0.0]}}, "HSE06": {"clean_slab_over_the_whole_zone": {"highest_filled": -7.52, "lowest_empty": -1.91}, "free_adsorbate": {"highest_filled": -7.95}, "with_the_adsorbate_on_the_mesh": {"highest_filled": -6.7, "shares_of_those_on_the_adsorbate": [0.0]}}}, "runs_below": "They are those on the slab with its adsorbate, and any that ran out of memory. The references' had like inputs, and are left out with their warnings. The first steps were stopped after six on purpose, which the DFT code can call a failure.", "run_times": ["relaxations with a learned potential, and not DFT (122 atoms): 39 s on one shared H100.", "search for poses with the learned potential PET-MAD-S 1.6.0 and D3 (122 atoms): 1,378 s on 16 vCPUs (AMD EPYC).", "r²SCAN+rVV10 first steps from several poses in the DFT code, 4 runs (122 atoms): 365 to 853 s each on 8 vCPUs (AMD EPYC).", "r²SCAN+rVV10 relaxation, 7 runs (122 atoms): 68 to 446 s each on 8 vCPUs (AMD EPYC).", "run in the DFT code that needed more memory, 4 runs: 244 to 319 s each on 8 vCPUs (AMD EPYC).", "r²SCAN+rVV10 single point, 4 runs (122 atoms): 211 to 262 s each on 16 vCPUs (AMD EPYC).", "rev-vdW-DF2 and RPBE single points, 2 runs (122 atoms): 76 to 94 s each on 8 vCPUs (AMD EPYC).", "HSE06 single point, 2 runs (122 atoms): 18 s each on one H200.", "ωB97M-V single point, 2 runs (122 atoms): 40 to 44 s each on one H200."]}